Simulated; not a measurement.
{"material": "amorphous SiO₂/largely crystalline HfO₂ with an oxide layer of 75% Zr and 25% Ca", "family": "dipole layers between amorphous silica and largely crystalline hafnia", "design": {"dopant": "Zr", "codopant": "Ca", "share": 25}, "added_cations_1e14_per_cm2": {"Ca": 1.81, "Zr": 5.44}, "method": "Learned potentials made this structure. NEP89 quenched the two films, and PET-MAD relaxed them, and then, with every mass set to 25 u, melted the middle of the stack at 5000 K, held it at 3200 K for 4.5 ps, cooled it to 1400 K in 9 ps and then to 100 K, and relaxed it. r²SCAN at 500 eV (PAW, Γ point, dipole correction) then relaxed it for up to 12 steps, towards 0.12 eV/Å. Atoms tagged 0 stayed where the potentials put them, and those tagged 2 moved as one body. The undoped stacks' and crystalline oxides' values were calculated beforehand in the DFT code, with the same PAW files. A threshold shift is the vacuum step of a blank, which is the same stack with a layer of HfO₂, less this stack's.", "check_against_measurements": "This method missed its check: for six elements, differences between mean shifts were 0.32 V off, where 0.25 was allowed and predicting no change gives 0.44. That supports a large change's direction, and not its size. The other quantities are unchecked. No measured shift was compared for Ca. No measured shift was compared for Zr.", "limits": "There is no silicon channel, gate metal or fixed charge, and the layer was put at the interface by hand. The potentials have no explicit long-range electrostatics. PET-MAD's energies favour large dipoles more than r²SCAN's do, so it probably exaggerates differences between layers. The slab's free faces can set its gap. The melt's height is fixed by an assumed volume for each oxide, which the added thickness mostly repeats.", "note": "This is one small glass. Its step scatters from glass to glass by 0.6 to 1.2 V, depending on the layer, so only the mean of many is a prediction. A state's shares are as the DFT code divides it among the atoms, and another division would give other shares.", "zero_of_the_shifts": "The blank only adds HfO₂ to HfO₂, which should shift nothing, yet its vacuum step lies 0.26 ± 0.05 V from that of the stack with no layer, for an unknown cause. So the zero of these shifts is unsure by about that much, and those from the blank were mostly more negative than the measured ones.", "threshold_shift_of_all_cells_V": {"mean": -0.308, "standard_error": 0.065, "cells": 126, "mean_from_the_stack_with_no_layer": -0.053}, "r2SCAN": {"vacuum_step_hafnia_less_silica_eV": -1.572, "slab_gap_eV": 3.689, "highest_filled_state_shares": {"O": 0.95, "Si": 0.03, "Hf": 0.0, "Zr": 0.01, "Ca": 0.01}, "lowest_empty_state_shares": {"O": 0.41, "Si": 0.0, "Hf": 0.32, "Zr": 0.27, "Ca": 0.0}, "threshold_shift_V": -0.205, "largest_force_left_eV_per_angstrom": 0.083, "dopants": {"Ca": {"effective_coordination_number": 4.69, "oxygen_bond_angstrom": 2.383, "share_of_its_oxygens_on_Si": 0.73, "share_of_its_oxygens_on_Hf": 0.27}, "Zr": {"effective_coordination_number": 5.43, "oxygen_bond_angstrom": 2.093, "share_of_its_oxygens_on_Si": 0.43, "share_of_its_oxygens_on_Hf": 0.54}}, "Si_O_Si_bridges": 41, "oxygens_on_one_Si": 14, "O_O_bonds": 0}, "structure_from_the_learned_potentials": {"cell_angstrom": [10.5, 10.5, 30.0], "elements": "O O Si O Si Si Si O O O O Si O O O O O O O Si O Si O Si O Si Si O O Si O Si O O O O O Si O O Si O Si Si O O Si O O O O Si Si O O O Si O Si O O O O O O O O Si O Si Si O O O O O Hf O O Hf Hf Hf O O Hf O O O O O Hf O O Hf Hf Hf Hf O O O O O Hf O Hf O O O Hf O O O O O O O Hf Hf Hf Hf Hf O Hf Hf O O O O O O Hf O O Hf O O O Hf O O Hf O O O O O Zr Zr O O Zr O O Ca O O O Zr Zr O Ca Zr O O O O", "tags": "1010111001001001011010101001001001000011101110100000010011100111011000101121211111112112222112121211112112212112222211111121211111112111122111111111111111111111111111", "positions_angstrom": [[3.388, 1.245, 10.376], [4.858, 1.587, 7.964], [5.174, 7.16, 9.806], [4.294, 5.002, 7.043], [9.328, 1.178, 14.077], [3.055, 0.522, 11.855], [2.664, 5.327, 14.774], [9.667, 4.363, 6.447], [8.791, 8.791, 8.591], [1.536, 0.505, 12.518], [9.619, 6.216, 8.111], [8.195, 3.984, 7.068], [4.415, 7.119, 11.269], [8.882, 0.385, 5.496], [7.023, 5.058, 6.712], [8.48, 2.478, 11.047], [2.601, 3.229, 6.231], [3.348, 9.418, 11.693], [6.543, 4.031, 10.623], [2.325, 1.642, 6.332], [8.664, 5.18, 15.025], [7.65, 1.052, 6.342], [2.623, 5.666, 13.22], [9.894, 7.629, 8.847], [5.766, 8.989, 12.617], [5.708, 5.776, 7.3], [1.197, 8.036, 6.571], [1.365, 5.324, 11.005], [0.794, 8.129, 8.169], [0.125, 5.529, 7.017], [6.363, 8.244, 10.142], [8.999, 10.402, 8.596], [2.305, 1.253, 7.935], [5.716, 3.348, 13.154], [0.942, 1.291, 5.589], [7.701, 0.554, 7.894], [5.988, 5.991, 8.887], [3.509, 1.893, 8.842], [7.221, 0.026, 11.153], [8.175, 8.184, 12.232], [5.643, 4.367, 11.967], [0.524, 9.231, 5.719], [6.948, 8.95, 11.507], [4.302, 8.312, 12.394], [10.452, 2.332, 14.301], [8.339, 3.732, 8.665], [2.575, 4.669, 11.927], [3.242, 3.494, 8.851], [4.696, 9.592, 7.408], [5.389, 7.23, 6.638], [7.774, 2.646, 6.289], [4.857, 0.524, 6.707], [4.173, 8.086, 7.316], [9.088, 4.989, 10.955], [3.883, 7.493, 8.809], [3.593, 0.827, 5.723], [8.099, 3.851, 10.274], [3.928, 7.936, 13.926], [10.394, 5.966, 11.287], [1.544, 5.079, 7.677], [6.196, 0.616, 5.808], [7.222, 7.299, 14.912], [3.819, 1.176, 13.163], [10.214, 7.323, 10.394], [0.556, 6.672, 5.95], [9.507, 0.354, 10.038], [4.104, 4.563, 11.382], [10.387, 0.167, 6.076], [2.803, 8.039, 6.455], [2.924, 4.26, 7.446], [8.577, 0.903, 11.216], [10.269, 0.291, 7.686], [4.96, 2.766, 21.194], [8.436, 1.117, 21.655], [6.061, 4.513, 22.68], [5.998, 9.402, 16.245], [1.786, 6.259, 23.657], [2.583, 6.376, 21.835], [3.907, 7.883, 17.076], [1.605, 6.41, 19.894], [4.764, 6.724, 18.729], [7.959, 6.411, 16.649], [9.676, 10.365, 14.949], [8.451, 7.924, 21.713], [9.471, 1.01, 23.435], [7.004, 3.064, 16.547], [7.893, 9.694, 20.078], [6.059, 1.012, 22.688], [8.257, 2.76, 23.782], [3.116, 8.011, 23.619], [6.949, 6.265, 22.062], [4.089, 5.586, 15.568], [2.318, 2.765, 18.127], [1.786, 9.756, 23.661], [4.029, 8.056, 21.773], [6.95, 2.761, 22.062], [9.085, 1.019, 19.653], [8.255, 6.255, 23.777], [4.949, 6.209, 20.946], [0.524, 0.86, 20.529], [0.985, 8.838, 15.599], [0.488, 8.184, 20.653], [9.473, 4.511, 23.422], [6.445, 5.736, 12.489], [6.174, 2.47, 18.191], [3.112, 1.008, 23.608], [0.035, 2.752, 22.719], [7.588, 6.267, 20.016], [6.95, 9.762, 22.065], [8.417, 4.435, 21.723], [10.153, 5.866, 19.965], [8.255, 9.756, 23.788], [0.034, 6.258, 22.721], [0.033, 9.756, 22.73], [6.059, 8.012, 22.689], [0.746, 4.506, 24.495], [3.94, 4.482, 21.74], [4.052, 0.992, 21.787], [1.514, 9.715, 19.881], [8.722, 4.54, 19.659], [1.536, 2.614, 20.018], [6.074, 6.444, 17.127], [9.471, 8.011, 23.431], [1.896, 7.627, 16.84], [3.114, 4.512, 23.607], [5.723, 8.328, 19.169], [2.967, 0.975, 19.823], [2.577, 9.739, 21.782], [7.692, 0.967, 18.152], [8.699, 4.781, 17.628], [3.309, 0.992, 17.71], [5.034, 9.79, 21.266], [0.746, 1.011, 24.504], [6.708, 9.643, 18.1], [5.063, 4.329, 18.469], [5.209, 0.636, 18.403], [2.094, 9.84, 17.9], [1.785, 2.758, 23.655], [0.745, 8.005, 24.502], [7.342, 2.891, 19.907], [9.177, 7.847, 19.716], [4.505, 2.371, 16.696], [2.516, 3.725, 15.16], [2.563, 2.628, 21.834], [1.535, 6.1, 15.621], [10.062, 2.971, 19.613], [0.362, 0.072, 16.647], [8.871, 3.27, 15.954], [8.306, 8.039, 17.802], [9.309, 0.524, 12.598], [3.555, 4.166, 17.143], [2.048, 3.252, 12.438], [0.612, 7.429, 18.287], [0.245, 9.007, 13.334], [3.095, 7.941, 19.857], [2.323, 4.488, 20.321], [7.997, 1.936, 14.526], [5.199, 7.708, 15.517], [2.009, 2.014, 13.987], [9.956, 1.895, 16.952], [5.704, 1.829, 14.561], [8.078, 6.377, 13.32], [2.103, 0.996, 15.932], [2.82, 5.866, 18.211], [10.14, 10.014, 18.639], [10.128, 6.468, 12.807]]}, "structure_after_r2SCAN": {"cell_angstrom": [10.5, 10.5, 30.0], "elements": "O O Si O Si Si Si O O O O Si O O O O O O O Si O Si O Si O Si Si O O Si O Si O O O O O Si O O Si O Si Si O O Si O O O O Si Si O O O Si O Si O O O O O O O O Si O Si Si O O O O O Hf O O Hf Hf Hf O O Hf O O O O O Hf O O Hf Hf Hf Hf O O O O O Hf O Hf O O O Hf O O O O O O O Hf Hf Hf Hf Hf O Hf Hf O O O O O O Hf O O Hf O O O Hf O O Hf O O O O O Zr Zr O O Zr O O Ca O O O Zr Zr O Ca Zr O O O O", "tags": "1010111001001001011010101001001001000011101110100000010011100111011000101121211111112112222112121211112112212112222211111121211111112111122111111111111111111111111111", "positions_angstrom": [[3.371, 1.253, 10.356], [4.858, 1.587, 7.964], [5.167, 7.157, 9.782], [4.294, 5.002, 7.043], [9.106, 1.126, 13.996], [2.919, 0.498, 11.77], [2.5, 5.357, 14.57], [9.667, 4.363, 6.447], [8.791, 8.791, 8.591], [1.377, 0.503, 12.36], [9.619, 6.216, 8.111], [8.195, 3.984, 7.068], [4.399, 7.12, 11.229], [8.882, 0.385, 5.496], [7.023, 5.058, 6.712], [8.463, 2.513, 11.051], [2.601, 3.229, 6.231], [3.215, 9.404, 11.555], [6.438, 3.927, 10.528], [2.325, 1.642, 6.332], [8.515, 5.158, 14.816], [7.65, 1.052, 6.342], [2.514, 5.66, 13.013], [9.894, 7.629, 8.847], [5.645, 9.08, 12.51], [5.708, 5.776, 7.3], [1.197, 8.036, 6.571], [1.217, 5.262, 10.858], [0.794, 8.129, 8.169], [0.125, 5.529, 7.017], [6.318, 8.28, 10.069], [8.999, 10.402, 8.596], [2.305, 1.253, 7.935], [5.448, 3.318, 13.016], [0.942, 1.291, 5.589], [7.701, 0.554, 7.894], [5.988, 5.991, 8.887], [3.509, 1.893, 8.842], [7.134, 0.076, 11.026], [8.067, 8.219, 12.154], [5.498, 4.329, 11.827], [0.524, 9.231, 5.719], [6.857, 9.011, 11.428], [4.2, 8.351, 12.278], [10.26, 2.258, 14.193], [8.339, 3.732, 8.665], [2.469, 4.636, 11.746], [3.242, 3.494, 8.851], [4.696, 9.592, 7.408], [5.389, 7.23, 6.638], [7.774, 2.646, 6.289], [4.857, 0.524, 6.707], [4.173, 8.086, 7.316], [8.919, 5.058, 10.954], [3.883, 7.493, 8.809], [3.593, 0.827, 5.723], [8.015, 3.85, 10.25], [3.78, 7.955, 13.782], [10.304, 5.96, 11.24], [1.544, 5.079, 7.677], [6.196, 0.616, 5.808], [7.074, 7.283, 14.712], [3.632, 1.105, 13.128], [10.173, 7.352, 10.399], [0.556, 6.672, 5.95], [9.491, 0.384, 10.027], [3.994, 4.586, 11.185], [10.387, 0.167, 6.076], [2.803, 8.039, 6.455], [2.924, 4.26, 7.446], [8.5, 0.928, 11.149], [10.269, 0.291, 7.686], [4.709, 2.787, 20.922], [8.185, 1.155, 21.391], [5.802, 4.537, 22.416], [5.83, 9.428, 15.999], [1.527, 6.283, 23.393], [2.337, 6.39, 21.581], [3.76, 7.902, 16.86], [1.369, 6.432, 19.639], [4.597, 6.728, 18.5], [7.796, 6.427, 16.432], [9.364, 10.312, 14.887], [8.193, 7.945, 21.447], [9.212, 1.034, 23.17], [6.807, 3.108, 16.36], [7.653, 9.738, 19.835], [5.8, 1.036, 22.423], [7.998, 2.784, 23.517], [2.856, 8.035, 23.354], [6.69, 6.289, 21.798], [3.919, 5.579, 15.377], [2.079, 2.784, 17.892], [1.527, 9.78, 23.396], [3.776, 8.083, 21.518], [6.69, 2.785, 21.798], [8.864, 1.061, 19.396], [7.996, 6.279, 23.513], [4.697, 6.231, 20.697], [0.287, 0.879, 20.267], [0.824, 8.891, 15.372], [0.256, 8.199, 20.425], [9.214, 4.535, 23.158], [6.331, 5.672, 12.351], [5.94, 2.487, 17.961], [2.852, 1.032, 23.344], [-0.225, 2.776, 22.454], [7.305, 6.27, 19.751], [6.69, 9.786, 21.801], [8.157, 4.473, 21.471], [9.9, 5.919, 19.7], [7.996, 9.78, 23.524], [-0.226, 6.282, 22.457], [-0.226, 9.78, 22.466], [5.8, 8.036, 22.425], [0.487, 4.53, 24.23], [3.683, 4.505, 21.483], [3.8, 1.016, 21.532], [1.292, 9.715, 19.647], [8.483, 4.579, 19.42], [1.289, 2.64, 19.766], [5.92, 6.435, 16.918], [9.212, 8.035, 23.166], [1.744, 7.685, 16.613], [2.854, 4.536, 23.342], [5.523, 8.341, 18.947], [2.734, 0.994, 19.581], [2.33, 9.77, 21.534], [7.464, 0.982, 17.902], [8.535, 4.79, 17.394], [3.086, 1.011, 17.494], [4.78, 9.817, 21.009], [0.487, 1.035, 24.24], [6.482, 9.669, 17.874], [4.845, 4.347, 18.25], [4.986, 0.632, 18.168], [1.885, 9.845, 17.673], [1.526, 2.782, 23.391], [0.486, 8.029, 24.238], [7.106, 2.921, 19.658], [8.962, 7.901, 19.467], [4.286, 2.392, 16.495], [2.278, 3.767, 14.976], [2.316, 2.659, 21.578], [1.382, 6.18, 15.373], [9.822, 3.02, 19.424], [0.142, 0.066, 16.474], [8.69, 3.281, 15.79], [8.096, 8.06, 17.569], [9.159, 0.458, 12.533], [3.322, 4.189, 16.938], [1.959, 3.217, 12.263], [0.424, 7.461, 18.031], [0.046, 8.99, 13.159], [2.848, 7.985, 19.618], [2.066, 4.51, 20.055], [7.79, 1.935, 14.373], [5.068, 7.708, 15.323], [1.824, 2.016, 13.844], [9.754, 1.897, 16.841], [5.51, 1.792, 14.427], [7.975, 6.34, 13.141], [1.88, 1.018, 15.748], [2.631, 5.904, 17.982], [9.9, 9.977, 18.429], [10.058, 6.468, 12.755]]}, "run_times": ["melt and quench of 2 cells with the learned potential PET-MAD, 64 runs (166 atoms): 1,982 to 6,646 s each on 4 vCPUs (AMD EPYC, Intel Xeon).", "r²SCAN relaxation, 126 runs (166 atoms): 110 to 870 s each on 16 vCPUs (AMD EPYC, Intel Xeon).", "HSE06 single point, 4 runs (166 atoms): 451 to 991 s each on 16 vCPUs (AMD EPYC, Intel Xeon)."]}